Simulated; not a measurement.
{"formula": "LiCoCrO4", "space_group": "C2/c", "property": "refractive index and optical absorption", "method": {"name": "r²SCAN+U by independent particles, moved to HSE06's gap, without excitons, local fields, phonons or spin–orbit coupling", "program": "dft", "known_error": "We have no test on magnets, and in our tests on 54 other crystals with direct gaps over 1.2 eV, it missed the refractive index measured below the gap by 3% on average."}, "notes": ["The onsets share the error of HSE06's gap. In our tests on 44 magnetic insulators of 3d metals, HSE06 missed the measured gap, mostly an edge of absorption, by 0.7 eV on average, and was usually too wide.", "The remaining notes are on the crystal's structure and ground state.", "In our tests on oxides, the gap in r²SCAN with a U missed measured ones by 0.5 eV on average, and was about as often too wide as too narrow.", "r²SCAN+U can choose the wrong magnetic order, or give one to a crystal that really has none."], "caution": "Some of these results are doubtful; see the notes after them.", "structure": {"cell": {"a": 8.092, "b": 8.082, "c": 5.719, "beta": 134.03}, "sites": [["Li", "4e", 0, 0.3668, 0.25], ["Co", "4a", 0, 0, 0], ["Cr", "4c", 0.25, 0.25, 0], ["O", "8f", 0.0041, 0.2305, 0.5244], ["O", "8f", 0.2166, 0.0068, 0.9691]], "relaxed_in": "r²SCAN+U (U = 2.3 eV on Co and 1 eV on Cr)", "starting_structure": "a calculated one from the Materials Project"}, "values": {"refractive_index_at_long_wavelengths": 2.5, "electronic_permittivity": 6.25, "refractive_index_at_589_nm": 3.2, "refractive_index_at_589_nm_by_polarisation": {"at 55° from c": 2.89, "at 11° from a": 3.29, "along b": 3.41}, "birefringence_at_long_wavelengths": 0.221, "birefringence_at_589_nm": 0.529, "abbe_number": null, "onset_of_direct_absorption_at_1_per_μm_eV": 2.05, "onset_above_band_gap_eV": 0.2, "onset_of_direct_absorption_at_10_per_μm_eV": 2.26, "direct_absorption_at_589_nm_per_μm": 4.5, "efficiency_of_an_ideal_solar_cell_0.5_μm_thick_by_direct_absorption_percent": 19.4}, "ground_state": {"method": "r²SCAN+U", "program": "dft", "energy_above_hull_meV_per_atom": 95, "magnetic_order": "antiferromagnetic", "kind_of_order_is_decided_in_this_method": false}, "notes_on_the_results": {"notes": ["Every transition is moved up by 1.09 eV, which makes the least direct gap 2.00 eV, as in HSE06. The band gap in HSE06 is 1.85 eV, and without phonons nothing is absorbed between the two.", "The transition across r²SCAN+U's least direct gap is forbidden or nearly so: its Kane energy 2|p|²/m is under 0.01 eV. The first transition at that point whose mean Kane energy is 1 eV or more lies 2.58 eV higher.", "The polarisations' onsets lie close together: their spread, from where one reaches 1 per μm to where all do, is 0.07 eV.", "Up to 9 eV, the mean ε₂, smoothed by 0.1 eV, has peaks of 5.8 at 2.6 eV, 5.6 at 4.8 eV and 5.9 at 6.7 eV.", "Light of 589 nm lies above the direct gap, so the index there is the real part of a complex one, which we haven't tested and which can change fast with the wavelength. The mean index rises by 0.1097 from 656 to 486 nm, for an Abbe number of 20.1, which doesn't count, since the crystal absorbs at or near those wavelengths.", "Sunlight (AM1.5G) offers 18.4 mA/cm² above the band gap of 1.85 eV, of which a film 500 nm thick on a mirror, with no reflection at its front, absorbs 13.7 by direct transitions. With only the radiative loss of a perfect absorber with that gap, a film's efficiency would be 19.4%. That is as uncertain as the absorption near the edge.", "The shift exceeds the gap that it corrects, so the strength of the absorption near the edge is uncertain. Where that absorption is strong, the index is uncertain too, even at long wavelengths. In a magnet one shift for all transitions is crude, and those within an ion's own shell, which colour many such crystals, are missing. Its magnetic order, with its orbitals, has less symmetry than the given structure, and so adds to any difference between polarisations. Domains, or warmth, would average that part out.", "The remaining notes are on the crystal's structure and ground state.", "The crystal's structure is within 0.1 Å of space group Imma.", "The crystal's relaxation began in space group P-1 with 14 atoms in the primitive cell, and ended within 0.03 Å of the higher symmetry of space group C2/c.", "Another structure of this formula, one from the Materials Project in space group C2/c, which starts out like the crystal and relaxes to a lower minimum that is 2% smaller in volume, lies 19 meV per atom below the crystal.", "In its magnetic order, a distortion shifts atoms by up to 0.01 Å, which is averaged out in the structure that is given."]}, "run_times": {"this_property": ["HSE06 single point with band energies, 2 runs (28 atoms, 24 k-points, bands at 6 k-points, spin-polarised): 2.9 to 8.2 min each on 16 vCPUs (Intel Xeon).", "PBEsol+U single point, 2 runs (28 atoms, 8 k-points, spin-polarised): 32 to 45 s each on 4 vCPUs (Intel Xeon).", "PBEsol+U search for the lowest filling of the orbitals (28 atoms, 8 k-points, spin-polarised, light settings): 6.3 min on 4 vCPUs (Intel Xeon).", "r²SCAN+U single point with independent-particle optics (28 atoms, 150 k-points, 75-point k-mesh for the optics, 223 bands, k·p interpolation between the k-points, spin-polarised): 8.7 min on 16 vCPUs (Intel Xeon).", "r²SCAN+U single point with independent-particle optics (28 atoms, 150 k-points, 1 k-point for the optics, 74 empty bands, spin-polarised): 11 min on 16 vCPUs (Intel Xeon).", "Together these used 8.8 vCPU-hours."]}}